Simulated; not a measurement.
{"formula": "Y6Ge3TeSe2", "space_group": "C2/m", "property": "optical response and colour of a metal", "method": {"name": "r²SCAN+rVV10", "program": "dft", "known_error": "In our tests on 21 metals, its reflectance near 633 nm missed the measured one by 4 percentage points in the median, but by 19 to 28 in copper, TiN and AuAl₂, and in an earlier test by 38 in VN."}, "notes": ["The spectrum is that of independent particles, without local fields or spin–orbit coupling. The free electrons' damping isn't calculated, but taken as 0.1 eV. The transitions between bands are smeared by 0.1 eV, and their lifetimes, which would smooth peaks and dips, are left out.", "A reflectance is a flat surface's at normal incidence, and the colour is that of its mirror reflection in daylight. They and ε are means over polarisations. The film is free-standing and has that mean ε, and the sunlight is AM1.5G. The sphere is far smaller than the wavelength, and a value for a range is a mean over photon energy.", "The lowest plasmon is taken as the first energy at which ε₁ rises through zero with an ε₂ under 2, or under 5 if that zero is sharp. The strongest peak of energy loss can lie far higher. Over 8 eV ε₁ often grazes zero, so the plasmon can be many eV wide, and another zero could have counted. Its energy hasn't been tested against measurement."], "values": {"unscreened_plasma_energy_of_free_electrons_eV": 1.94, "least_unscreened_plasma_energy_over_polarisations_eV": 1.77, "polarisation_of_plasmon_and_onset": "in the direction in which the crystal conducts best", "lowest_plasmon_eV": 15.53, "interband_onset_eV": null, "reflectance_percent": {"450 nm": 34, "550 nm": 34, "633 nm": 38, "650 nm": 39}, "permittivity_at_633_nm": {"ε1": 5.3, "ε2": 11}, "interband_ε2": {"0.5 eV": 12, "0.75 eV": 11, "1 eV": 13, "1.25 eV": 13, "1.5 eV": 13, "2 eV": 10, "3 eV": 8.4, "5 eV": 7.6}, "colour_CIELAB": {"L*": 66, "a*": 3, "b*": 2, "C*": 4}, "sunlight_absorbed_by_an_opaque_piece_percent": 61, "daylight_through_a_10_nm_film_percent": 42, "width_of_hyperbolic_range_eV": 0.0, "absorption_of_a_small_sphere_in_water_um2_per_um3": {"400 to 700 nm": 15, "700 to 1350 nm": 5.9}, "mean_interband_ε2_from_800_to_2500_nm": 13}, "structure": {"cell": {"a": 18.239, "b": 4.152, "c": 8.392, "beta": 103.92}, "sites": [["Y", "4i", 0.1638, 0, 0.0918], ["Y", "4i", 0.1743, 0, 0.5774], ["Y", "4i", 0.4975, 0, 0.7686], ["Ge", "2a", 0, 0, 0], ["Ge", "4i", 0.3345, 0, 0.6681], ["Te", "2c", 0, 0, 0.5], ["Se", "4i", 0.3323, 0, 0.1651]], "relaxed_in": "r²SCAN+rVV10", "starting_structure": "a calculated one from the Alexandria database"}, "ground_state": {"method": "r²SCAN+rVV10", "program": "dft", "energy_above_hull_meV_per_atom": 24, "magnetic_order": "none"}, "notes_on_the_results": {"notes": ["The free electrons' plasma energy is 1.94 eV (2.0 at 45° from a, 2.0 along b and 1.8 at 31° from c). The plasmon is given for light polarised in the direction in which the crystal conducts best. That polarisation's ε₁ first rises through zero at 0.37 eV, but with an ε₂ of 18 that is too damped to count as a plasmon. The lowest zero that is sharp, or has little loss, is the plasmon at 15.53 eV.", "Up to 8 eV, the mean ε₂ of the transitions between bands has a local peak of 13 at 1.3 eV. For light polarised in the direction in which the crystal conducts best, the ε₂ of the transitions between bands is already over 1 at 0.3 eV, the lowest energy that is looked at, so no onset is given. A clear window, in which it stays under 1 just above the plasmon, is looked for only where the plasmon lies under 5 eV.", "The absorption of a small sphere of it in water has no strong, clear peak between 0.5 and 5 eV, but rises to 44 μm² per μm³ by 5 eV. The sphere's plasmon needs ε₁ near −3.5 and a small ε₂.", "From 5.74 eV to 6.91 eV, ε₁ is negative for one polarisation and positive for another. But to count as hyperbolic it has to be larger in size than ε₂ in both, and no such range is 0.05 eV wide. Within that stretch it comes nearest at 6.30 eV, where ε is −1.2 + 7.6i along b and 1.1 + 6.9i at 37° from c."]}, "run_times": {"this_property": ["r²SCAN+rVV10 single point with independent-particle optics (12 atoms, 240 k-points, 120-point k-mesh for the optics, 194 bands, k·p interpolation between the k-points): 60 s on 16 vCPUs (AMD EPYC)."]}}